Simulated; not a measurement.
{"formula": "In2(CN2)3", "space_group": "R-3c", "property": "point defect", "of": {"defect": "Zr on In's site"}, "method": {"name": "HSE06 supercell at one k-point, with the atoms held where r²SCAN left them after a search in PBEsol, and corrected for its size", "program": "VASP 6.6.1, with our DFT code for the band gap and the permittivities, and pydefect 0.10.1 for the correction"}, "notes": ["Charges from +1 to −1 were calculated, in a supercell of 66 atoms whose images lie 10.3 Å apart. There, at one mean-value k-point, away from Γ, VASP relaxed eight defect structures with PBEsol, and then, with r²SCAN, the best at each charge that the defect held. A relaxation stops, often at its first step in the second functional, once it is predicted to gain under 4 meV more in the first or 8 meV in the second, and that gain is counted. One that runs out of steps may have up to 50 meV left. The size correction (after Kumagai and Oba) uses a static permittivity of 6.3 to 14.2 by axis.", "Only the nearest neighbours are listed, so longer bonds may be left out.", "The remaining notes are on the crystal's structure and ground state.", "The gap in r²SCAN is typically 20 to 30% too narrow, by our tests."], "caution": "Some of these results are doubtful; see the notes after them.", "values": {"host_band_gap_eV": 3.37, "stable_charges": [1, 0], "further_charges_may_be_stable": true, "transition_levels": [{"charges": "+1/0", "above_valence_band_eV": null, "below_conduction_band_eV": null}]}, "structure": {"cell": {"a": 6.094, "c": 28.914}, "sites": [["In", "12c", 0, 0, 0.1638], ["C", "18e", 0.303, 0, 0.25], ["N", "36f", 0.0047, 0.3987, 0.9574]], "relaxed_in": "r²SCAN", "starting_structure": "a calculated one from the Alexandria database"}, "ground_state": {"method": "r²SCAN", "program": "our DFT code", "energy_above_hull_meV_per_atom": 0, "magnetic_order": "none"}, "notes_on_the_results": {"notes": ["VASP then ran HSE06 on two of the defect's structures and on the perfect cell, with the atoms held. Those are the states that were stable in r²SCAN or might become so, with any other spin that lay lowest in PBEsol but that neither of the two could hold, and the hybrid hasn't tested any other charge. The valence-band top is the perfect cell's highest level, moved by r²SCAN's step from its k-point to the true top, and the gap of 3.4 eV is HSE06's by our DFT code.", "As the Fermi level rises through the gap, the defect's charge goes from +1 to 0. (+1/0) isn't settled: at a charge of 0, the search for a trapped electron found only one that has at most a quarter of its orbital on any one atom, and whose depth this method can't give. It isn't known whether the defect can turn negative.", "Counting from the valence-band top, the study from r²SCAN's energies, in the same gap, has (+1/0) not settled.", "At a charge of +1, it has 6 N at 2.17 to 2.21 Å, where In had 6 N at 2.21 to 2.27 Å.", "Where Zr has a partly filled d or f shell, its levels are less sure, since its structures and spins come from semilocal functionals, and a hybrid too can misplace such a shell. At a charge of −1 the extra electrons spread widely from each of the search's usual starting structures that settled in PBEsol, whose conduction band lies too low. So three distorted starting structures were relaxed again at a k-point where that band lies 0.35 eV higher. None gave a settled structure with those electrons localised in the gap. A DX centre isn't ruled out.", "These further numbers aren't settled. By HSE06's own states, at +1 and 0, (+1/0) lies 0.05 eV inside the conduction band. The energy of an electron in a wide orbital depends on the cell. At its one k-point, the perfect crystal's lowest empty level lies 0.51 eV above the conduction-band bottom, and the electron gains up to 0.14 eV by exchange with itself.", "HSE06 often makes so wide a gap too narrow, by a few tenths of an eV or, in the widest, by over 2 eV, so levels may lie further from one edge or both than is given, and one just inside the true gap may be missed."], "on_the_method": {"known_error": "Twenty donors' levels were 0.13 eV from measured ones on average, but the eight deeper than 0.1 eV were 0.3 off and the worst 1.2."}}, "run_times": {"this_property": ["Our DFT code, r²SCAN single point (22 atoms, 32 k-points): 6 s on 4 vCPUs (Intel Xeon Platinum 8375C).", "Our DFT code, HSE06 single point with band energies (22 atoms, 32 k-points, bands at 1 k-point): 28 s on 16 vCPUs (AMD EPYC).", "Our DFT code, r²SCAN single point with band energies (22 atoms, 64 k-points, bands at 4 k-points): 2 s on one H100 GPU.", "Our DFT code, r²SCAN DFPT Γ-point phonons, permittivity and Born charges with their ground state (22 atoms, 49 k-points, further k-points of its own for the field's response): 2.1 min on 4 vCPUs (AMD EPYC).", "pydefect, finite-size charge corrections, 12 runs: 2 to 3 s each on 4 vCPUs, summing to 27 s.", "Its runs, timed or not, include those on the perfect crystal, and the semilocal search for the defect's structures."]}}